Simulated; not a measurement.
{"formula": "KF", "space_group": "Fm-3m", "property": "relaxed structure and ground state", "method": {"name": "B3LYP", "program": "dft", "in_general": "The crystal is relaxed with density functional theory in a plane-wave PAW code, using B3LYP, a hybrid functional that was fitted to molecules, with a fifth of exact exchange, with spin. DFT starts from a learned potential's guess (PET-MAD or PET-OMat) where that lies near the starting structure, and from the starting structure too where the guess goes far. A few collinear magnetic orders are tried wherever a moment survives, and the relaxation keeps the starting symmetry unless such an order lowers it. All this is at 0 K, for perfectly ordered crystals, without zero-point energy, spin–orbit coupling, a Hubbard U or long-range dispersion forces. Here r²SCAN relaxes each crystal first and searches its magnetic orders. B3LYP then relaxes it again on a coarser k-mesh, and its energy is corrected to the usual mesh by the change that r²SCAN shows between the two. In HSE06, where we tested it, that leaves an error of about 2 meV per atom in an insulator, and up to 20 in a metal. Where both functionals give a crystal no moments and a gap of over 0.15 eV, and r²SCAN shows that the coarser mesh displaces its structure, that is corrected in the same way."}, "structure": {"cell": {"a": 5.395}, "sites": [["K", "4a", 0, 0, 0], ["F", "4b", 0.5, 0.5, 0.5]], "relaxed_in": "B3LYP", "starting_structure": "a measured one from the Crystallography Open Database", "before_relaxation": {"space_group": "Fm-3m", "cell": {"a": 5.347}, "sites": [["K", "4a", 0, 0, 0], ["F", "4b", 0.5, 0.5, 0.5]]}}, "values": {"volume_Å3_per_atom": 19.63, "density_g_per_cm3": 2.46, "formation_energy_eV_per_atom": -2.94, "band_gap_eV": 8.23, "least_direct_gap_eV": 8.23, "magnetic_order": "none"}, "measured": ["Measured at an unlisted temperature: a = 5.347 Å (Wyckoff, Crystal Structures, volume 1, 1963; COD 9008652). The relaxed volume is 2.7% larger."], "notes_on_the_results": {"notes": ["Relaxed KF: space group Fm-3m, 2 atoms in the primitive cell, 19.63 Å³ per atom, 2.46 g/cm³", "Neighbours: K has 6 F at 2.70 Å [KF₆ octahedron]. F has 6 K at 2.70 Å. The shortest K–K distance is 3.81 Å.", "Formation energy: −2.940 eV per atom, from bcc K (space group Im-3m) and F₂ molecules.", "Magnetism: no moments.", "r²SCAN had relaxed the crystal to 18.80 Å³ per atom.", "Band gap (B3LYP): 8.23 eV, direct, at Γ. On this structure r²SCAN's gap is 6.68 eV, and direct."]}, "run_times": {"this_calculation": ["r²SCAN single point, 4 runs (2 atoms): from 1 s (1,024 k-points) to 2 s (6×6×6 k-mesh, spin-polarised) on 4 vCPUs, summing to 5 s.", "r²SCAN relaxation (2 atoms, 6×6×6 k-mesh, 3 steps): 1 s on 4 vCPUs (Intel Xeon 6975P-C).", "B3LYP relaxation (2 atoms, 4×4×4 k-mesh, 3 steps): 5 s on 16 vCPUs (Intel Xeon).", "r²SCAN single point with band energies, 2 runs (2 atoms, 6×6×6 k-mesh): 1 s (bands at 2 k-points) and 2 s (bands at 68 k-points) on 4 vCPUs (Intel Xeon).", "B3LYP single point with band energies (2 atoms, 5×5×5 k-mesh, bands at 1 k-point): 3 s on 16 vCPUs (Intel Xeon).", "Together these used 2.7 vCPU-minutes."]}}